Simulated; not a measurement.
{"formula": "RbScVBr6", "space_group": "P-31c", "property": "Bader charges", "method": {"name": "r²SCAN+U+rVV10 (U = 1 eV on V), with Bader's analysis of the density", "program": "our DFT code", "known_error": "In our tests on over 100 crystals, our DFT code's and VASP's mean charges of an element differed by 0.01 e in the median, and by about 0.3 e at most, in perchlorates, where our DFT code's match a calculation with all the electrons."}, "notes": ["A Bader charge is not an oxidation state: in a salt it's usually smaller, and in an alloy it also counts how the atoms share the space.", "Our own script averages the atoms' charges, and gives any maximum of the density on a bond between two like atoms of a non-metal or metalloid to those atoms.", "The remaining notes are on the crystal's structure and ground state.", "In our tests on five chlorides and bromides, the gap in r²SCAN with a U was up to 1.5 eV too narrow.", "r²SCAN+U+rVV10 can choose the wrong magnetic order, or give one to a crystal that really has none."], "caution": "The crystal's structure or ground state is in some doubt; see the notes after the results.", "structure": {"cell": {"a": 6.788, "c": 15.26}, "sites": [["Rb", "2b", 0, 0, 0], ["Sc", "2c", "1/3", "2/3", 0.25], ["V", "2d", "2/3", "1/3", 0.25], ["Br", "12i", 0.0003, 0.3637, 0.6503]], "relaxed_in": "r²SCAN+U+rVV10 (U = 1 eV on V)", "starting_structure": "a calculated one from the Alexandria database"}, "values": {"mean_charges_e": {"Rb": 0.87, "Sc": 1.93, "V": 1.36, "Br": -0.69}, "mean_basin_volumes_Å3": {"Rb": 29.1, "Sc": 10.3, "V": 12.2, "Br": 38.3}}, "ground_state": {"method": "r²SCAN+U+rVV10", "program": "our DFT code", "energy_above_hull_meV_per_atom": 35, "magnetic_order": "ferromagnetic", "kind_of_order_is_decided_in_this_method": false}, "notes_on_the_results": {"notes": ["The basins leave out 8% of the cell, where the density is under 0.001 electrons per bohr³.", "The remaining notes are on the crystal's structure and ground state.", "The magnetic order is undecided, since the lowest states are too close to rank with confidence."]}, "run_times": {"this_property": ["Our DFT code, r²SCAN+U+rVV10 single point with Bader charges (18 atoms, 75 k-points, spin-polarised): 72 s on 16 vCPUs (Intel Xeon)."]}}